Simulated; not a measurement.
{"formula": "FeS2", "space_group": "C2/m", "property": "spin–orbit splittings at the band edges", "method": {"name": "r²SCAN with spin–orbit coupling", "program": "dft", "known_error": "In our tests on 11 semiconductors with no atom heavier than tellurium, r²SCAN's split-off energies were typically 5% under the measured ones (in Carrier and Wei, arXiv:cond-mat/0403409), while its gaps are usually too narrow, and its spin splittings have had only one test against measurement (Sakano et al., arXiv:1205.3005)."}, "notes": ["The bands, and so the gap, were made self-consistent with spin–orbit coupling, with no atom moved.", "The crystal has an inversion, which with time reversal keeps every level twofold, so no band's spins are split.", "Coordinates of k are in the reciprocal axes of the conventional cell."], "caution": "The crystal's structure or ground state is in some doubt; see the notes after the results.", "values": {"r²SCAN_gap_without_the_coupling_eV": 0.94, "r²SCAN_gap_with_the_coupling_eV": 0.94, "valence_top_at": "near k = (0.04, 0, −0.5)", "conduction_bottom_at": "zone-boundary point k = (1, 0, 0)", "valence_spin_splitting_meV": 0, "valence_spin_splitting_coefficient_α_eV_Å": 0, "conduction_spin_splitting_meV": 0, "conduction_spin_splitting_coefficient_α_eV_Å": 0}, "structure": {"cell": {"a": 16.608, "b": 3.4, "c": 4.482, "beta": 97.85}, "sites": [["Fe", "2a", 0, 0, 0], ["Fe", "4i", 0.3386, 0, 0.4269], ["S", "4i", 0.1261, 0, 0.8588], ["S", "4i", 0.2003, 0, 0.2985], ["S", "4i", 0.461, 0, 0.6818]], "relaxed_in": "r²SCAN", "starting_structure": "a calculated one from the Alexandria database"}, "ground_state": {"method": "r²SCAN", "program": "dft", "energy_above_hull_meV_per_atom": 95, "magnetic_order": "none"}, "notes_on_the_results": {"notes": ["Without the coupling, neither edge is a threefold level that lies clear of the other bands, so no split-off energy is given.", "The remaining notes are on the crystal's structure and ground state.", "The crystal lies 95 meV per atom above another structure of this formula, a measured one (COD 9013067) in space group Pnnm.", "Another structure of this formula, a measured one (COD 7700358) in space group Pa-3, lies 84 meV per atom below the crystal.", "At its size, the gap in r²SCAN is typically 20 to 40% too narrow, by our tests, and can be under half the real one."]}, "run_times": {"this_property": ["r²SCAN+SOC single point with band energies (9 atoms, 80 k-points, with a search for the band edges over many further k-points): 13 s on 16 vCPUs (Intel Xeon)."]}}